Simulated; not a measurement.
{"formula": "Sr4PdPt", "space_group": "P4/mmm", "property": "relaxed structure and formation energy", "method": {"name": "r²SCAN", "program": "our DFT code", "known_error": "On alloys and other crystals with few anions or none in our tests, it missed measured formation enthalpies by 0.05 eV per atom and volumes by 1.5% on average. Its competing phases and elements may have used any of our builds. Put on one zero, their energies agreed within 0.13 meV per atom in nine of ten, but about one magnetic run in fifty ended in another state."}, "notes": ["A learned potential took the relaxation's first steps, and DFT finished it. No distortion of lower symmetry was looked for, except any that an order of spins or orbitals brings, so the crystal may be unstable against one.", "The values with spin–orbit coupling rest on a further run, with no atom moved. All the others leave it out. In our tests on six compounds, our DFT code and VASP differed by 0.01 eV per atom on average in the coupling's effect on the formation energy.", "The hull is built from a list of measured and predicted phases of these elements, in the same method. Most of those were relaxed by a learned potential and then loosely by DFT, which in a few left the potential's cell as it was.", "In our tests the cohesive energies of 22 transition metals missed by 0.4 eV per atom on average, and a compound carries its elements' errors in proportion.", "The states at the Fermi level are averaged over about 0.1 eV.", "The formation energy is relative to fcc Sr (ferromagnetic in r²SCAN, unlike the real metal; the moments lower that metal by about 8 meV per Sr atom), fcc Pd (ferromagnetic in r²SCAN, unlike the real metal; the moments lower that metal by about 10 meV per Pd atom) and fcc Pt.", "Our list of phases has no other structure of this formula, so none was compared."], "structure": {"cell": {"a": 5.231, "c": 7.405}, "sites": [["Sr", "4i", 0, 0.5, 0.2531], ["Pd", "1a", 0, 0, 0], ["Pt", "1d", 0.5, 0.5, 0.5]], "relaxed_in": "r²SCAN", "before_relaxation": {"source": "a calculated one from the Alexandria database", "space_group": "P4/mmm", "cell": {"a": 5.267, "c": 7.45}, "sites": [["Sr", "4i", 0, 0.5, 0.2529], ["Pd", "1a", 0, 0, 0], ["Pt", "1d", 0.5, 0.5, 0.5]]}}, "values": {"formation_energy_eV_per_atom": -0.568, "energy_above_hull_meV_per_atom": 28, "cohesive_energy_eV_per_atom": 3.39, "band_gap_eV": 0.0, "states_at_fermi_level_per_eV_per_atom": 0.15, "unenhanced_sommerfeld_coefficient_mJ_per_K2_per_mol_of_atoms": 0.36, "density_g_per_cm3": 5.34, "volume_Å3_per_atom": 33.77, "magnetic_order": "none", "formation_energy_with_spin_orbit_eV_per_atom": -0.547, "band_gap_with_spin_orbit_eV": 0.0, "states_at_fermi_level_with_spin_orbit_per_eV_per_atom": 0.11, "dimensions_of_bonding": 3, "is_polar": false, "nearest_neighbours_Å": {"Sr–Pt": 3.19, "Sr–Pd": 3.22}, "neighbours": {"Sr": "2 Pt at 3.19 Å, 2 Pd at 3.22 Å and 6 Sr (1 at 3.66, 4 at 3.70 and 1 at 3.75 Å)", "Pd": "8 Sr at 3.22 Å [cube]", "Pt": "8 Sr at 3.19 Å [cube]"}, "lowest_mixture_of_other_formulas": [{"formula": "Sr3Pd2", "space_group": "R-3", "share_of_atoms": 0.417, "formation_energy_eV_per_atom": -0.538, "structure_is_by_analogy": true}, {"formula": "Sr7Pt3", "space_group": "Pnma", "share_of_atoms": 0.417, "formation_energy_eV_per_atom": -0.664, "structure_is_from": "the Materials Project"}, {"formula": "Sr3Pt", "space_group": "P6_322", "share_of_atoms": 0.167, "formation_energy_eV_per_atom": -0.571, "structure_is_from": "OQMD"}], "energy_above_that_mixture_meV_per_atom": 28}, "notes_on_the_results": {"notes": ["No lower state came from starting with parallel spins.", "It has no gap, as the valence and conduction bands overlap, by at least 0.36 eV.", "With spin–orbit coupling it has no gap, as the valence and conduction bands overlap by at least 0.16 eV. Without it there is none, as they overlap by at least 0.36 eV. The two overlaps come from different k-points, so a change in them needn't all be the coupling's."]}, "run_times": {"relaxation_and_ground_state": ["The learned potential PET-MAD, first guess at the structure, which DFT may not use (6 atoms): 9 s on 4 vCPUs (AMD EPYC).", "Our DFT code, r²SCAN single point, 5 runs (6 atoms): from 5 s (150 k-points, light settings) to 12 s (150 k-points, spin-polarised, light settings) on 4 vCPUs, summing to 43 s.", "Our DFT code, r²SCAN relaxation (6 atoms, 245 k-points, 3 steps): 10 s on 4 vCPUs (AMD EPYC).", "Our DFT code, r²SCAN single point with band energies, 3 runs (6 atoms, 216 k-points): from 8 s (bands at 20 k-points) to 18 s (bands at 123 k-points) on 4 vCPUs (AMD EPYC), summing to 36 s.", "Our DFT code, r²SCAN single point with band energies (6 atoms, 216 k-points, bands at 365 k-points): 8 s on 16 vCPUs (AMD EPYC).", "Our DFT code, r²SCAN single point with density of states (6 atoms, 108 k-points, 864-point k-mesh for the density of states): 10 s on 4 vCPUs (AMD EPYC).", "Our DFT code, r²SCAN+SOC single point with density of states (6 atoms, 108 k-points, 864-point k-mesh for the density of states): 11 s on 16 vCPUs (AMD EPYC).", "Our DFT code, r²SCAN+SOC single point with band energies (6 atoms, 108 k-points, bands at 12 k-points): 16 s on 4 vCPUs (AMD EPYC).", "Together these used 13 vCPU-minutes."]}}